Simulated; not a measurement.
{"formula": "NiAu2ScO6", "space_group": "C2/c", "property": "electric field gradients and quadrupole couplings", "method": {"name": "r²SCAN+U (U = 2.4 eV on Ni)", "program": "our DFT code", "known_error": "These runs use our DFT code's usual PAW data, as the ground state did."}, "notes": ["The gradients are for atoms at rest. Vzz is the tensor's principal value of largest size. A coupling is the size of eQVzz/h, for the isotope's tabulated quadrupole moment Q (Stone, IAEA, INDC(NDS)-0833, 2021). A site's number counts its element's sites in the structure's order.", "Spin–orbit coupling is left out, which can move the gradients at and beside Au. In our tests it moved some heavy elements' by next to nothing, and Bi's in Bi₂Se₃ by over half.", "The gradients are those of the magnetic state, whose order, uneven filling of the orbitals or slight distortion can give a site a gradient or an asymmetry that the structure's symmetry forbids. Where it makes a site's atoms differ, the largest is given. An NQR line leaves out the hyperfine field of that order, which would split it.", "The remaining notes are on the crystal's structure and ground state.", "r²SCAN+U can choose the wrong magnetic order, or give one to a crystal that really has none."], "caution": "Some of these results are doubtful; see the notes after them.", "structure": {"cell": {"a": 12.358, "b": 7.378, "c": 5.764, "beta": 108.94}, "sites": [["Ni", "4e", 0, 0.2082, 0.25], ["Au", "8f", 0.2457, 0.1405, 0.7379], ["Sc", "4e", 0, 0.6268, 0.25], ["O", "8f", 0.0807, 0.1924, 0.5984], ["O", "8f", 0.0878, 0.4105, 0.1395], ["O", "8f", 0.1884, 0.111, 0.2136]], "relaxed_in": "r²SCAN+U (U = 2.4 eV on Ni)", "starting_structure": "a calculated one from the Alexandria database"}, "values": {"sites": {"Ni": {"Vzz_1e21_V_per_m2": -9.58, "asymmetry": 0.13, "isotope": "61Ni", "quadrupole_coupling_size_MHz": 37.5, "highest_NQR_line_MHz": 18.8}, "Au": {"Vzz_1e21_V_per_m2": -13.8, "asymmetry": 0.57, "Vzz_axis": "at 12° to its shortest bond (to O)", "isotope": "197Au", "quadrupole_coupling_size_MHz": 182, "highest_NQR_line_MHz": 95.7}, "Sc": {"Vzz_1e21_V_per_m2": 6.7, "asymmetry": 0.61, "isotope": "45Sc", "quadrupole_coupling_size_MHz": 35.6, "highest_NQR_line_MHz": 7.34}, "O1": {"Vzz_1e21_V_per_m2": 11.8, "asymmetry": 0.65, "isotope": "17O", "quadrupole_coupling_size_MHz": 7.28, "highest_NQR_line_MHz": 2.04}, "O2": {"Vzz_1e21_V_per_m2": 10.3, "asymmetry": 0.4, "isotope": "17O", "quadrupole_coupling_size_MHz": 6.37, "highest_NQR_line_MHz": 1.86}, "O3": {"Vzz_1e21_V_per_m2": 11.7, "asymmetry": 0.25, "isotope": "17O", "quadrupole_coupling_size_MHz": 7.25, "highest_NQR_line_MHz": 2.15}}}, "ground_state": {"method": "r²SCAN+U", "program": "our DFT code", "energy_above_hull_meV_per_atom": 161, "magnetic_order": "ferromagnetic"}, "notes_on_the_results": {"notes": ["By Löwdin's projections in our DFT code, Au's d orbitals hold 8.92 electrons, and dxy + dx²−y² − (dxz + dyz)/2 − dz² is +0.35, with z along the axis of Vzz. These counts move charge from anions to cations, so they compare only between sites with like neighbours, and to about 0.03 electron. A positive imbalance makes Vzz more positive, but uneven p orbitals, which aren't counted, often outweigh it.", "The gradient at Au is less sure than the known error says. Those of linear gold(I) were 11 to 38% too small, and those of square-planar gold(III) up to 1.9 mm/s off, most of all where the measured one is near zero.", "The gradient at Ni is less sure than the known error says. In our repeats of gradients over 0.3 × 10²¹ V/m² that passed our other checks, our DFT code's and VASP's sizes differed by over a quarter at 17 of 48 sites of Ni, against 4% of the sites of most other elements.", "At Ni, Sc, O1, O2 and O3, a coarser mesh of k-points may change the gradient by up to a quarter, or by 0.04 × 10²¹ V/m² where it is small.", "The remaining notes are on the crystal's structure and ground state.", "The electrons with a U may settle in several states, and this is the lowest that a search found in this cell.", "The crystal comes out as a metal with its U, which suits insulators: a U favours moments, and an order of charges or orbitals that would open a gap can be missed."]}, "run_times": {"this_property": ["Our DFT code, r²SCAN+U single point with electric field gradients (20 atoms, 825 k-points, spin-polarised): 11 min on 16 vCPUs (Intel Xeon).", "Our DFT code, r²SCAN+U single point with electric field gradients on a coarser k-mesh as a check (20 atoms, 432 k-points, spin-polarised): 64 s on 16 vCPUs (Intel Xeon).", "Our DFT code, r²SCAN+U single point (20 atoms, 480 k-points, spin-polarised): 1.8 min on 16 vCPUs (AMD EPYC).", "Together these used 3.6 vCPU-hours."]}}